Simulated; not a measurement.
{"formula": "ZnCO3", "space_group": "R-3c", "property": "point defect", "of": {"defect": "N on O's site"}, "method": {"name": "r²SCAN supercell at one k-point, searched from several starting structures in PBEsol, corrected for its size, and set against HSE06's band edges", "program": "VASP 6.6.1, with our DFT code for the band edges and the permittivity, and pydefect 0.10.1 for the correction", "known_error": "Twenty-four acceptors' levels were 0.26 eV from measured ones on average, and mostly too deep; formation energies were 0.5 eV off for Schottky and Frenkel pairs, nearly all in halides, and a like calculation of neutral oxygen vacancies was 0.8 eV off."}, "notes": ["Charges from +1 to −1 were calculated, in a supercell of 110 atoms whose images lie 10.3 Å apart. There, at one mean-value k-point, away from Γ, VASP relaxed eight defect structures with PBEsol, and then, with r²SCAN, the best at each charge that the defect held. A relaxation stops, often at its first step in the second functional, once it is predicted to gain under 4 meV more in the first or 8 meV in the second, and that gain is counted. One that runs out of steps may have up to 50 meV left. The size correction (after Kumagai and Oba) uses a static permittivity of 8.9 to 10.1 by axis.", "The remaining notes are on the crystal's structure and ground state.", "The gap in r²SCAN is typically 20 to 30% too narrow, by our tests."], "caution": "Some of these results are doubtful; see the notes after them.", "structure": {"cell": {"a": 4.65, "c": 14.959}, "sites": [["Zn", "6b", 0, 0, 0], ["C", "6a", 0, 0, 0.25], ["O", "18e", 0.2763, 0, 0.25]], "relaxed_in": "r²SCAN", "starting_structure": "a measured one from the Crystallography Open Database"}, "values": {"host_band_gap_eV": 5.83, "stable_charges": [1, 0, -1], "transition_levels": [{"charges": "+1/0", "above_valence_band_eV": 0.49, "below_conduction_band_eV": 5.34}, {"charges": "0/-1", "above_valence_band_eV": 2.48, "below_conduction_band_eV": 3.34}], "formation_energy_with_fermi_level_at_valence_band_top_eV": {"+1": 2.28, "0": 2.77, "-1": 5.25}, "formation_energy_with_fermi_level_in_mid_gap_eV": 2.34, "growth_for_these_energies": {"favours_the_defect": "most", "chemical_potentials_from_elements_at_0_K_eV": {"N": -1.03, "O": -2.3}, "in_equilibrium_with": ["elemental C", "N₂ gas at 1000 K and 1 bar", "solid ZnO from the Materials Project"]}, "unpaired_electrons": {"+1": 0, "0": 1, "-1": 0}, "capture_of_a_carrier": {"charge_before": 0, "captures": "electron", "zero_phonon_line_eV": 3.34, "relaxation_energy_eV": 1.26, "mean_phonon_energy_meV": 102, "huang_rhys_factor": 12.4, "classical_barrier_to_nonradiative_capture_eV": 0.86, "emission_peak_if_radiative_eV": 2.08, "emission_width_at_300_K_eV": 0.86}}, "ground_state": {"method": "r²SCAN", "program": "our DFT code", "energy_above_hull_meV_per_atom": 0, "magnetic_order": "none"}, "notes_on_the_results": {"notes": ["Aligned by the mean electrostatic potential, HSE06's valence-band top lies 0.97 eV below r²SCAN's, and its conduction-band bottom 0.48 eV above r²SCAN's, whose gap is 4.37 eV with the supercell's settings. Unless it is said below, a deep level stays put while those edges move, so its depth changes by that edge's shift.", "At a charge of −1, it has 1 C at 1.28 Å and 2 Zn at 1.95 Å, where O had 1 C at 1.29 Å and 2 Zn at 2.11 Å. At a charge of 0, with one unpaired electron and 69% of the atoms' spin on one N, it has 1 C at 1.32 Å, where O had 1 C at 1.29 Å. At a charge of +1, it has 1 C at 1.31 Å, where O had 1 C at 1.29 Å.", "At a charge of 0 the defect can capture an electron from the conduction-band bottom, which frees 3.34 eV. The atoms then move, by 2.5 amu^½ Å in mass-weighted distance, and give 1.26 eV to phonons, so the emission peaks at 2.08 eV. Of that relaxation, 0.42 eV is the correction for the cell's size, mostly for the ions' polarisation beyond it. The motion and its forces are only those within the cell. By the forces that set off that motion, the phonons' mean energy is 102 meV, and so the Huang–Rhys factor is 12. That makes the band 0.84 eV wide at half its height in the cold, and 0.86 eV at 300 K. The two states' parabolas cross 0.86 eV up, which is the classical barrier to capture without light. Any error in HSE06's gap passes into these energies. Stiff modes rule the phonons' mean energy, so the Huang–Rhys factor is a lower bound. The electron is taken from its band's edge, though by this method it first traps itself in this crystal, by 0.59 eV, which would lower the zero-phonon line by as much. In our tests in GaN, this method's emission peaks were 0.15 to 0.9 eV too low.", "N₂ and O₂ are taken as no richer than at 1000 K and 1 bar, and all else is at 0 K. With the Fermi level less than 0.57 eV below the conduction-band bottom its energy is below zero, so it would form until it had pushed the Fermi level back.", "The level (+1/0) lies inside r²SCAN's own valence band, and would leave the gap if it moved with that edge to HSE06's. By this method, the last hole at a charge of +1 is bound hardly more deeply, if at all, than one that traps itself in the perfect crystal, which gains 0.37 eV with its self-interaction avoided. So it may belong or pass to the host, and that charge may not be stable. Only the nearest neighbours are listed, so longer bonds may be left out. HSE06 often makes so wide a gap too narrow, by a few tenths of an eV or, in the widest, by over 2 eV, so levels may lie further from one edge or both than is given, and one just inside the true gap may be missed. The edges' error also passes into the formation energies of charged states, and of those with a shallow or localised carrier.", "The remaining notes are on the crystal's structure and ground state.", "Learned potentials relaxed some other structures of this formula and put them higher, and DFT didn't calculate them, so one may still be lower."]}, "run_times": {"this_property": ["Our DFT code, r²SCAN single point (10 atoms, 100 k-points): 6 s on 4 vCPUs (AMD EPYC).", "Our DFT code, HSE06 single point with band energies (10 atoms, 4×4×4 k-mesh, bands at 2 k-points): 12 s on 16 vCPUs (AMD EPYC).", "Our DFT code, r²SCAN single point with band energies (10 atoms, 200 k-points, bands at 4 k-points): 6 s on 4 vCPUs (AMD EPYC).", "Our DFT code, r²SCAN DFPT Γ-point phonons, permittivity and Born charges with their ground state (10 atoms, 100 k-points, further k-points of its own for the field's response): 12 s on 16 vCPUs (AMD EPYC).", "pydefect, finite-size charge corrections, 10 runs: 2 s each on 4 vCPUs (AMD EPYC), summing to 20 s.", "Its runs, timed or not, include those on the perfect crystal, and any on an element, but not those behind its hull of competing phases."]}}